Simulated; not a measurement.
{"formula": "NiGa2O4", "space_group": "P4_122", "property": "effective masses", "method": {"name": "r²SCAN+U without spin–orbit coupling or phonons, as the bare bands' conductivity masses, averaged over each edge's carriers at 300 K", "program": "The DFT code and BoltzTraP2 26.3.1"}, "notes": ["A carrier's mass is the harmonic mean over directions.", "The distance to the next band is the least at one k-point, among the states within 0.1 eV of the edge.", "The moments are held in their order, which a real crystal may have lost at 300 K. Another order, even of nearly the same energy, can halve or double a heavy mass.", "These masses can depend strongly on the U, and with the same U two codes differed by a quarter in one of our tests. Real carriers in such a crystal may hop as small polarons, which are left out.", "The remaining notes are on the crystal's structure and ground state.", "In our tests on oxides of divalent Mn or Ni, the gap in r²SCAN with a U was mostly too narrow, by up to 1.8 eV.", "r²SCAN+U can choose the wrong magnetic order, or give one to a crystal that really has none."], "caution": "Some of these results are doubtful; see the notes after them.", "values": {"electron_mass_mₑ": 0.29, "electron_masses_by_direction_mₑ": {"in the ab plane": 0.29, "along c": 0.29}, "electron_density_of_states_mass_mₑ": 0.29, "effective_density_of_conduction_states_at_300_K_per_cm3": 3.9e+18, "distance_to_the_next_conduction_band_of_its_spin_eV": 1.57, "hole_mass_mₑ": 4.7, "hole_masses_by_direction_mₑ": {"in the ab plane": 9.0, "along c": 2.4}, "hole_density_of_states_mass_mₑ": 7.7, "effective_density_of_valence_states_at_300_K_per_cm3": 5.4e+20, "distance_to_the_next_valence_band_of_its_spin_eV": 0.0}, "structure": {"cell": {"a": 5.85, "c": 8.253}, "sites": [["Ni", "4a", 0, 0.2446, 0], ["Ga", "4b", 0.5, 0.2421, 0], ["Ga", "4c", 0.2536, 0.2536, 0.375], ["O", "8d", 0.0105, 0.2589, 0.7503], ["O", "8d", 0.259, 0.4863, 0.9901]], "relaxed_in": "r²SCAN+U (U = 2.4 eV on Ni)", "starting_structure": "a calculated one from the Open Quantum Materials Database"}, "ground_state": {"method": "r²SCAN+U", "program": "dft", "energy_above_hull_meV_per_atom": 0, "magnetic_order": "antiferromagnetic"}, "notes_on_the_results": {"notes": ["The magnetic cell is twice as large as the crystal's primitive cell. That folds the bands, so the next band can be the same one, brought from another wavevector.", "A check of the slopes at some points suggests that the interpolation makes the holes about 8% too light."], "on_the_method": {"known_error": "We have no test on magnets or on bands as narrow as its holes', whose masses depend strongly on the functional and the U, and whose real carriers often hop as small polarons."}}, "run_times": {"this_property": ["r²SCAN+U single point with band energies, 8 runs (56 atoms, 96 k-points, spin-polarised): from 1.8 min (bands at 18 k-points) to 13 min (bands at 179 k-points) on 16 vCPUs, summing to 70 min.", "BoltzTraP2, band interpolation and Boltzmann transport (56 atoms, 20 bands, 313 irreducible k-points): 12 s on 4 vCPUs (AMD EPYC).", "Together these used 19 vCPU-hours."]}}